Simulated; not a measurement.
{"formula": "Cu2O", "space_group": "Pn-3m", "property": "lattice thermal conductivity", "of": {"temperature_K": 600}, "method": {"name": "the phonons' Boltzmann equation with three-phonon, four-phonon and isotope scattering, and wave-like tunnelling between branches, on forces from r²SCAN", "program": "The DFT code, phono3py 4.13 and FourPhonon 1.3, with our own scripts for the force constants", "known_error": "In our tests near 300 K, some in PBEsol, crystals that were too anharmonic for this method or had imaginary modes came out at 0.3 to 4 times the measured value."}, "notes": ["Wavevectors q are in the reciprocal axes of the conventional cell.", "The remaining notes are on the crystal's structure and ground state.", "r²SCAN binds monovalent Cu in oxides too weakly against divalent Cu and the metal, by about 0.1 eV for each Cu atom in our test against measurement. So it makes Cu₂O unstable against CuO and Cu, though the real one is stable.", "r²SCAN puts Cu's and Ag's filled d levels too high, so such a compound's gap is typically 0.8 to 1.5 eV too narrow, and can close."], "caution": "Some of these results are doubtful; see the notes after them.", "values": {"conductivity_W_per_m_K": null}, "structure": {"origin_choice": 2, "cell": {"a": 4.246}, "sites": [["Cu", "4b", 0, 0, 0], ["O", "2a", 0.25, 0.25, 0.25]], "relaxed_in": "r²SCAN", "starting_structure": "a measured one from the Crystallography Open Database"}, "measured": ["The measured thermal conductivity of the lattice is 5.6 W/(m K), at 300 K, on a single crystal (quoted by Linnera and Karttunen, Physical Review B, 2017).", "Defects scatter too, so a real sample's value tends to lie below a perfect crystal's."], "ground_state": {"method": "r²SCAN", "program": "dft", "energy_above_hull_meV_per_atom": 27, "magnetic_order": "none"}, "notes_on_the_results": {"notes": ["The conductivity isn't settled at 600 K, since in displacements as large as thermal motion's the cubic forces are 34.8% of the harmonic ones, and we trust this perturbation theory only up to 30%. The fitted force constants give no imaginary phonon.", "Its phonons' widths are on average 10.8% of their frequencies, where we trust this perturbation theory only up to 8%. Without four-phonon scattering, whose calculated rates are unsure once they are so high, the mean width would be 3.5%. The solution itself came to 1.86 W/(m K), as a mean over directions. That and the figures below may be far off, and count as no values. In our tests, crystals that were too anharmonic mostly came out at 0.4 to 0.9 times their measured conductivities, but CuI at 4 times. The force constants were fitted to the forces in 78 randomly displaced supercells, with Born charges found by perturbation theory with r²SCAN.", "The heat capacity is 3.06 MJ/(m³ K). In displacements as large as classical thermal motion's, the cubic forces are 35% of the harmonic ones. The strongest bonds set that figure, which says little of a loosely held atom. Over all the modes, most of which carry little heat, the phonons' widths are on average 10.8% of their frequencies, and would be 3.5% without four-phonon scattering. Four-phonon collisions make 39% of the scattering of those that carry the heat.", "Half of the heat is carried by phonons below 177 cm⁻¹, and nine tenths below 310, in a spectrum that reaches 666 and whose widest gap runs from 357 to 529. Half is carried by free paths of over 2.5 nm, in modes that hold 6.4% of the heat capacity. Half is carried by phonons that are faster than 2.8 km/s, and half by those that live longer than 0.98 ps. These medians follow whichever modes still carry the heat, so more scattering can raise them.", "By frequency, in steps of 50 cm⁻¹ from zero, the shares of the heat are 25, 7, 14, 10, 10, 20 and 11%, with 3% above 350. By branch, counted from the lowest at each wavevector, the first 6 carry 9, 10, 10, 0, 0 and 1%, and the other 12 together 70%.", "These are the 8 modes with the largest shares of the heat on this mesh of 2,197 wavevectors, each with its number of equivalent wavevectors, its frequency, speed and lifetime, and their joint share: branch 3 at q = (1/13, 0, 0), ×6, 28 cm⁻¹, 4.6 km/s, 11 ps, 4.1%; branch 3 at q = (1/13, 1/13, 0), ×12, 39 cm⁻¹, 4.4 km/s, 3.6 ps, 2.2%; branch 12 at q = (6/13, 5/13, 1/13), ×48, 268 cm⁻¹, 3.8 km/s, 0.95 ps, 1.1%; branch 3 at q = (1/13, 1/13, 1/13), ×8, 48 cm⁻¹, 4.2 km/s, 3.2 ps, 1.1%; branch 12 at q = (6/13, 5/13, 2/13), ×48, 291 cm⁻¹, 3.6 km/s, 0.96 ps, 1.0%; branch 12 at q = (6/13, 5/13, 3/13), ×48, 311 cm⁻¹, 3.3 km/s, 1.0 ps, 0.9%; branch 2 at q = (1/13, 1/13, 0), ×12, 11 cm⁻¹, 1.3 km/s, 18 ps, 0.9%; branch 12 at q = (6/13, 5/13, 4/13), ×48, 329 cm⁻¹, 2.9 km/s, 1.3 ps, 0.9%. The modes nearest Γ also stand for the longer waves that the mesh misses, so their shares, and those of the lowest frequencies, depend on the mesh. The four-phonon rates are sampled at random, so the lifetime and share of a mode that is scattered mostly that way can be far off.", "It would be 75% higher without four-phonon scattering, the same with one isotope of each element, and the same by relaxation times, which treat every collision as resisting the flow. Tunnelling between modes gives 19% of it, or 0.35 W/(m K), which is left out of the shares of the heat above. Tunnelling isn't calculated again for any figure in grains, with one isotope or without four-phonon scattering. Our own correction for the longest sound waves, which phono3py's mesh samples poorly, gives 3% of the conductivity. In grains of 100 nm, whose walls scatter every phonon, it is 1.78 W/(m K), or 96% as much.", "At 600 K its phonons are strongly damped. Heat then also shifts their frequencies, which is left out, and can change the value by a third or more.", "A separate calculation of its harmonic spectrum, by frozen waves, found no imaginary mode at its own wavevectors."]}, "run_times": {"this_property": ["Drawing of randomly displaced supercells: 1 s on 4 vCPUs (AMD EPYC).", "r²SCAN single point, 80 runs: from 22 s (18 atoms, 3×3×3 k-mesh) to 94 s (30 atoms, 18 k-points) on 4 vCPUs, summing to 75 min.", "r²SCAN single point, 2 runs (30 atoms, 72 k-points): 76 to 98 s each on 16 vCPUs.", "r²SCAN DFPT permittivity and Born charges with their ground state (6 atoms, 500 k-points, 1,152-point k-mesh for the field's response in a reduced basis): 3.4 min on 4 vCPUs (AMD EPYC).", "phono3py and FourPhonon, phonon Boltzmann transport with three-phonon scattering and randomly sampled four-phonon processes, after a fit of force constants to given forces (6 atoms, 2,197 three-phonon q-points): 64 s on 16 vCPUs (AMD EPYC).", "Together these used 6.3 vCPU-hours."]}}